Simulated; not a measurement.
{"material": "amorphous Ba₀.₈Ti₀.₂O₁.₂ on GaN", "family": "amorphous insulators on GaN and silicon carbide", "design": {"channel": "GaN", "host": "Ba", "guest": "Ti", "share": 0.2, "nitrogen": 0}, "what": "one periodic stack of amorphous Ba₀.₈Ti₀.₂O₁.₂ and GaN(0001), with two interfaces", "formula": "Ba36Ga120Ti9H18N120O63", "method": "Quenched from the melt with the learned potential PET-MAD, and partly relaxed in r²SCAN with the channel's inner planes held. The barriers use this stack's line-up, HSE06 edges for the channel, and dielectric-dependent PBE0 edges for the vibrating glass. The channel is two mirrored halves, whose backs are capped with hydrogen and face each other across a gap.", "check_against_measurements": {"summary": "Barriers for holes were compared with 18 photoemission values from three groups, mostly of simple oxides on GaN. A change of insulator within one group's values was 0.63 eV off, against 1.03 eV for predicting no change, but among the metal oxides alone it was hardly better than predicting no change. Barriers for electrons failed the same check (1.6 eV off, no better than no change), and oxynitrides, the interface's own dipole and the other properties are unchecked.", "properties": {"barrier for holes": {"bar": "missed, with an error in a change of 0.63 eV, where 0.5 was allowed and predicting no change gives 1.03", "least_change_taken_as_resolved": "0.65 eV"}}, "failed": {"barrier for electrons": "an error in a change of 1.63 eV, against a bar of 0.50 and 1.60 for predicting no change"}}, "known_limit": "Against 12 measured cases on GaN and SiC, ten of this method's conduction edges were within about 0.8 eV, as often high as low. MgO's was about 3 eV too low, and that of an oxide of Al and Ti 1.5 eV too high. So a change in the barrier for electrons between insulators was no better than predicting none.", "caveats": ["By our own rule, a cell is partly crystallised if its cations' strongest Bragg peak is over half a perfect crystal's. Glassy ones have 0.15 to 0.4 of it, and some lie between.", "The hybrid's gaps of these glasses can miss those of real films by about 2 eV either way. Silica's is 9.9 eV against a measured 8.9 (Afanas'ev and Stesmans, 2000), and MgO's barriers on GaN are 2.3 eV for holes and 0.1 for electrons, against a measured 1.2 and 2.8 (Supardan and colleagues, 2019)."], "quench_ps": 13.8, "partly_crystallised": false, "strongest_bragg_peak_of_the_cations": 0.223, "barriers_ev": {"electrons": 1.721, "holes": -0.228}, "r2scan_gap_at_one_k_point_ev": 1.229, "largest_force_left_ev_angstrom": 0.248, "structure_from_learned_potential": {"lattice_angstrom": [[9.567, 5.524, 0.0], [-9.567, 5.524, 0.0], [0.0, 0.0, 53.206]], "sites_fractional": [["Ga", 0.9963, 0.4966, 0.5257], ["Ga", 0.1703, 0.8297, 0.531], ["Ga", 0.9998, 0.9978, 0.5284], ["Ga", 0.1687, 0.3402, 0.528], ["Ga", 0.3315, 0.6678, 0.5179], ["Ga", 0.3313, 0.1676, 0.5202], ["Ga", 0.5014, 0.5026, 0.5294], ["Ga", 0.6625, 0.8293, 0.528], ["Ga", 0.5047, 0.0044, 0.5281], ["Ga", 0.6648, 0.3359, 0.5257], ["Ga", 0.8389, 0.6736, 0.5307], ["Ga", 0.8328, 0.1651, 0.5272], ["N", 0.1619, 0.6638, 0.5143], ["N", 0.3345, 0.0001, 0.5162], ["N", 0.1647, 0.1696, 0.5154], ["N", 0.3374, 0.5026, 0.5141], ["N", 0.4997, 0.8367, 0.5144], ["N", 0.4983, 0.3359, 0.5148], ["N", 0.6697, 0.6674, 0.5164], ["N", 0.8305, 0.9976, 0.516], ["N", 0.6688, 0.1698, 0.5148], ["N", 0.8318, 0.5052, 0.5154], ["N", 0.0076, 0.8345, 0.5164], ["N", 0.9978, 0.3301, 0.5148], ["Ga", 0.1633, 0.6666, 0.4774], ["Ga", 0.333, 0.9973, 0.4784], ["Ga", 0.1638, 0.1665, 0.478], ["Ga", 0.3341, 0.4975, 0.4776], ["Ga", 0.5032, 0.8363, 0.4774], ["Ga", 0.5017, 0.3357, 0.4777], ["Ga", 0.668, 0.6668, 0.4795], ["Ga", 0.8331, 0.9998, 0.479], ["Ga", 0.6677, 0.1673, 0.4784], ["Ga", 0.8331, 0.5021, 0.4787], ["Ga", 0.0005, 0.8327, 0.4797], ["Ga", 0.9993, 0.3325, 0.4784], ["N", 0.0, 0.5, 0.4665], ["N", 0.1667, 0.8333, 0.4665], ["N", 0.0, 0.0, 0.4665], ["N", 0.1667, 0.3333, 0.4665], ["N", 0.3333, 0.6667, 0.4665], ["N", 0.3333, 0.1667, 0.4665], ["N", 0.5, 0.5, 0.4665], ["N", 0.6667, 0.8333, 0.4665], ["N", 0.5, 0.0, 0.4665], ["N", 0.6667, 0.3333, 0.4665], ["N", 0.8333, 0.6667, 0.4665], ["N", 0.8333, 0.1667, 0.4665], ["Ga", 0.0, 0.5, 0.4297], ["Ga", 0.1667, 0.8333, 0.4297], ["Ga", 0.0, 0.0, 0.4297], ["Ga", 0.1667, 0.3333, 0.4297], ["Ga", 0.3333, 0.6667, 0.4297], ["Ga", 0.3333, 0.1667, 0.4297], ["Ga", 0.5, 0.5, 0.4297], ["Ga", 0.6667, 0.8333, 0.4297], ["Ga", 0.5, 0.0, 0.4297], ["Ga", 0.6667, 0.3333, 0.4297], ["Ga", 0.8333, 0.6667, 0.4297], ["Ga", 0.8333, 0.1667, 0.4297], ["N", 0.1667, 0.6667, 0.4177], ["N", 0.3333, 1.0, 0.4177], ["N", 0.1667, 0.1667, 0.4177], ["N", 0.3333, 0.5, 0.4177], ["N", 0.5, 0.8333, 0.4177], ["N", 0.5, 0.3333, 0.4177], ["N", 0.6667, 0.6667, 0.4177], ["N", 0.8333, 1.0, 0.4177], ["N", 0.6667, 0.1667, 0.4177], ["N", 0.8333, 0.5, 0.4177], ["N", 0.0, 0.8333, 0.4177], ["N", 1.0, 0.3333, 0.4177], ["Ga", 0.1667, 0.6667, 0.3809], ["Ga", 0.3333, 1.0, 0.3809], ["Ga", 0.1667, 0.1667, 0.3809], ["Ga", 0.3333, 0.5, 0.3809], ["Ga", 0.5, 0.8333, 0.3809], ["Ga", 0.5, 0.3333, 0.3809], ["Ga", 0.6667, 0.6667, 0.3809], ["Ga", 0.8333, 1.0, 0.3809], ["Ga", 0.6667, 0.1667, 0.3809], ["Ga", 0.8333, 0.5, 0.3809], ["Ga", 0.0, 0.8333, 0.3809], ["Ga", 1.0, 0.3333, 0.3809], ["N", 0.0, 0.5, 0.3689], ["N", 0.1667, 0.8333, 0.3689], ["N", 0.0, 0.0, 0.3689], ["N", 0.1667, 0.3333, 0.3689], ["N", 0.3333, 0.6667, 0.3689], ["N", 0.3333, 0.1667, 0.3689], ["N", 0.5, 0.5, 0.3689], ["N", 0.6667, 0.8333, 0.3689], ["N", 0.5, 0.0, 0.3689], ["N", 0.6667, 0.3333, 0.3689], ["N", 0.8333, 0.6667, 0.3689], ["N", 0.8333, 0.1667, 0.3689], ["Ga", 0.0, 0.5, 0.3321], ["Ga", 0.1667, 0.8333, 0.3321], ["Ga", 0.0, 0.0, 0.3321], ["Ga", 0.1667, 0.3333, 0.3321], ["Ga", 0.3333, 0.6667, 0.3321], ["Ga", 0.3333, 0.1667, 0.3321], ["Ga", 0.5, 0.5, 0.3321], ["Ga", 0.6667, 0.8333, 0.3321], ["Ga", 0.5, 0.0, 0.3321], ["Ga", 0.6667, 0.3333, 0.3321], ["Ga", 0.8333, 0.6667, 0.3321], ["Ga", 0.8333, 0.1667, 0.3321], ["N", 0.1667, 0.6667, 0.3201], ["N", 0.3333, 1.0, 0.3201], ["N", 0.1667, 0.1667, 0.3201], ["N", 0.3333, 0.5, 0.3201], ["N", 0.5, 0.8333, 0.3201], ["N", 0.5, 0.3333, 0.3201], ["N", 0.6667, 0.6667, 0.3201], ["N", 0.8333, 1.0, 0.3201], ["N", 0.6667, 0.1667, 0.3201], ["N", 0.8333, 0.5, 0.3201], ["N", 0.0, 0.8333, 0.3201], ["N", 1.0, 0.3333, 0.3201], ["H", 0.3333, 1.0, 0.3009], ["H", 0.1667, 0.1667, 0.3009], ["H", 0.3333, 0.5, 0.3009], ["H", 0.5, 0.8333, 0.3009], ["H", 0.6667, 0.6667, 0.3009], ["H", 0.6667, 0.1667, 0.3009], ["H", 0.8333, 0.5, 0.3009], ["H", 0.0, 0.8333, 0.3009], ["H", 1.0, 0.3333, 0.3009], ["Ga", 0.0025, 0.5002, 0.9972], ["Ga", 0.1695, 0.8376, 0.0105], ["Ga", 0.0044, 0.0036, 0.0082], ["Ga", 0.1679, 0.3358, 0.9974], ["Ga", 0.3424, 0.6759, 0.998], ["Ga", 0.3126, 0.1505, 0.9991], ["Ga", 0.4963, 0.4963, 0.0072], ["Ga", 0.6755, 0.8353, 0.9989], ["Ga", 0.498, 0.0072, 0.9986], ["Ga", 0.6584, 0.3367, 0.9973], ["Ga", 0.8465, 0.6698, 0.9965], ["Ga", 0.8312, 0.1691, 0.9987], ["N", 0.1693, 0.668, 0.0119], ["N", 0.336, 0.0033, 0.0146], ["N", 0.1657, 0.1739, 0.0141], ["N", 0.3325, 0.5049, 0.0118], ["N", 0.5091, 0.8418, 0.011], ["N", 0.4862, 0.3227, 0.0116], ["N", 0.6709, 0.6625, 0.011], ["N", 0.8355, 0.003, 0.0127], ["N", 0.6652, 0.173, 0.011], ["N", 0.8339, 0.4998, 0.0104], ["N", 0.9985, 0.8331, 0.0139], ["N", 0.0018, 0.3351, 0.0109], ["Ga", 0.1665, 0.6622, 0.0492], ["Ga", 0.3375, 0.0036, 0.0506], ["Ga", 0.1692, 0.1704, 0.05], ["Ga", 0.3307, 0.5003, 0.0491], ["Ga", 0.5011, 0.8349, 0.0478], ["Ga", 0.4993, 0.3299, 0.049], ["Ga", 0.6695, 0.6683, 0.0488], ["Ga", 0.8311, 0.0011, 0.0495], ["Ga", 0.6668, 0.168, 0.0478], ["Ga", 0.8335, 0.4993, 0.0473], ["Ga", 0.9969, 0.8313, 0.051], ["Ga", 1.0, 0.3331, 0.0476], ["N", 0.0, 0.5, 0.0608], ["N", 0.1667, 0.8333, 0.0608], ["N", 0.0, 0.0, 0.0608], ["N", 0.1667, 0.3333, 0.0608], ["N", 0.3333, 0.6667, 0.0608], ["N", 0.3333, 0.1667, 0.0608], ["N", 0.5, 0.5, 0.0608], ["N", 0.6667, 0.8333, 0.0608], ["N", 0.5, 0.0, 0.0608], ["N", 0.6667, 0.3333, 0.0608], ["N", 0.8333, 0.6667, 0.0608], ["N", 0.8333, 0.1667, 0.0608], ["Ga", 0.0, 0.5, 0.0976], ["Ga", 0.1667, 0.8333, 0.0976], ["Ga", 0.0, 0.0, 0.0976], ["Ga", 0.1667, 0.3333, 0.0976], ["Ga", 0.3333, 0.6667, 0.0976], ["Ga", 0.3333, 0.1667, 0.0976], ["Ga", 0.5, 0.5, 0.0976], ["Ga", 0.6667, 0.8333, 0.0976], ["Ga", 0.5, 0.0, 0.0976], ["Ga", 0.6667, 0.3333, 0.0976], ["Ga", 0.8333, 0.6667, 0.0976], ["Ga", 0.8333, 0.1667, 0.0976], ["N", 0.1667, 0.6667, 0.1097], ["N", 0.3333, 1.0, 0.1097], ["N", 0.1667, 0.1667, 0.1097], ["N", 0.3333, 0.5, 0.1097], ["N", 0.5, 0.8333, 0.1097], ["N", 0.5, 0.3333, 0.1097], ["N", 0.6667, 0.6667, 0.1097], ["N", 0.8333, 1.0, 0.1097], ["N", 0.6667, 0.1667, 0.1097], ["N", 0.8333, 0.5, 0.1097], ["N", 0.0, 0.8333, 0.1097], ["N", 1.0, 0.3333, 0.1097], ["Ga", 0.1667, 0.6667, 0.1464], ["Ga", 0.3333, 1.0, 0.1464], ["Ga", 0.1667, 0.1667, 0.1464], ["Ga", 0.3333, 0.5, 0.1464], ["Ga", 0.5, 0.8333, 0.1464], ["Ga", 0.5, 0.3333, 0.1464], ["Ga", 0.6667, 0.6667, 0.1464], ["Ga", 0.8333, 1.0, 0.1464], ["Ga", 0.6667, 0.1667, 0.1464], ["Ga", 0.8333, 0.5, 0.1464], ["Ga", 0.0, 0.8333, 0.1464], ["Ga", 1.0, 0.3333, 0.1464], ["N", 0.0, 0.5, 0.1585], ["N", 0.1667, 0.8333, 0.1585], ["N", 0.0, 0.0, 0.1585], ["N", 0.1667, 0.3333, 0.1585], ["N", 0.3333, 0.6667, 0.1585], ["N", 0.3333, 0.1667, 0.1585], ["N", 0.5, 0.5, 0.1585], ["N", 0.6667, 0.8333, 0.1585], ["N", 0.5, 0.0, 0.1585], ["N", 0.6667, 0.3333, 0.1585], ["N", 0.8333, 0.6667, 0.1585], ["N", 0.8333, 0.1667, 0.1585], ["Ga", 0.0, 0.5, 0.1953], ["Ga", 0.1667, 0.8333, 0.1953], ["Ga", 0.0, 0.0, 0.1953], ["Ga", 0.1667, 0.3333, 0.1953], ["Ga", 0.3333, 0.6667, 0.1953], ["Ga", 0.3333, 0.1667, 0.1953], ["Ga", 0.5, 0.5, 0.1953], ["Ga", 0.6667, 0.8333, 0.1953], ["Ga", 0.5, 0.0, 0.1953], ["Ga", 0.6667, 0.3333, 0.1953], ["Ga", 0.8333, 0.6667, 0.1953], ["Ga", 0.8333, 0.1667, 0.1953], ["N", 0.1667, 0.6667, 0.2073], ["N", 0.3333, 1.0, 0.2073], ["N", 0.1667, 0.1667, 0.2073], ["N", 0.3333, 0.5, 0.2073], ["N", 0.5, 0.8333, 0.2073], ["N", 0.5, 0.3333, 0.2073], ["N", 0.6667, 0.6667, 0.2073], ["N", 0.8333, 1.0, 0.2073], ["N", 0.6667, 0.1667, 0.2073], ["N", 0.8333, 0.5, 0.2073], ["N", 0.0, 0.8333, 0.2073], ["N", 1.0, 0.3333, 0.2073], ["H", 0.3333, 1.0, 0.2265], ["H", 0.1667, 0.1667, 0.2265], ["H", 0.3333, 0.5, 0.2265], ["H", 0.5, 0.8333, 0.2265], ["H", 0.6667, 0.6667, 0.2265], ["H", 0.6667, 0.1667, 0.2265], ["H", 0.8333, 0.5, 0.2265], ["H", 0.0, 0.8333, 0.2265], ["H", 1.0, 0.3333, 0.2265], ["O", 0.0999, 0.3638, 0.7213], ["Ba", 0.3753, 0.0336, 0.595], ["Ba", 0.8189, 0.3365, 0.9397], ["Ba", 0.3933, 0.164, 0.936], ["Ba", 0.8694, 0.4464, 0.7148], ["Ba", 0.7669, 0.8206, 0.8388], ["O", 0.6592, 0.3329, 0.5607], ["Ba", 0.729, 0.2228, 0.643], ["O", 0.6269, 0.3623, 0.9641], ["O", 0.7734, 0.519, 0.7512], ["O", 0.8094, 0.7185, 0.6152], ["Ba", 0.0424, 0.6568, 0.5961], ["Ba", 0.5685, 0.5099, 0.7754], ["O", 0.882, 0.7112, 0.8591], ["O", 0.7467, 0.0325, 0.7924], ["O", 0.5369, 0.0163, 0.5616], ["O", 0.1443, 0.2195, 0.8333], ["O", 0.3048, 0.4222, 0.8889], ["O", 0.1795, 0.3785, 0.5605], ["O", 0.8134, 0.2969, 0.864], ["Ba", 0.8776, 0.6556, 0.6605], ["O", 0.2388, 0.2981, 0.6369], ["O", 0.4649, 0.1774, 0.7639], ["O", 0.4372, 0.5951, 0.6278], ["O", 0.0288, 0.5144, 0.9633], ["O", 0.8165, 0.9631, 0.5978], ["O", 0.5689, 0.958, 0.608], ["O", 0.2343, 0.7571, 0.9085], ["O", 0.9967, 0.3892, 0.788], ["O", 0.0703, 0.9246, 0.604], ["Ba", 0.2966, 0.2081, 0.7346], ["O", 0.2117, 0.8053, 0.5628], ["O", 0.8964, 0.7013, 0.9634], ["Ba", 0.107, 0.1751, 0.8798], ["O", 0.3535, 0.6955, 0.9644], ["O", 0.9657, 0.4764, 0.5601], ["Ba", 0.5958, 0.7038, 0.7108], ["O", 0.1391, 0.0221, 0.9119], ["O", 0.8685, 0.1014, 0.6528], ["O", 0.2993, 0.3812, 0.7752], ["Ti", 0.6672, 0.979, 0.5801], ["Ti", 0.9034, 0.8555, 0.5884], ["O", 0.5314, 0.4075, 0.8195], ["Ba", 0.3594, 0.6149, 0.5796], ["Ba", 0.9782, 0.186, 0.7598], ["Ba", 0.6518, 0.5997, 0.9457], ["O", 0.457, 0.0182, 0.9657], ["O", 0.7668, 0.2074, 0.7355], ["Ba", 0.4541, 0.284, 0.6681], ["O", 0.4969, 0.6808, 0.9132], ["Ti", 0.1511, 0.9155, 0.6967], ["O", 0.0494, 0.7482, 0.7124], ["Ti", 0.485, 0.5581, 0.8891], ["O", 0.1089, 0.0431, 0.7656], ["O", 0.1579, 0.489, 0.6134], ["Ba", 0.9203, 0.2245, 0.8248], ["O", 0.2139, 0.0589, 0.9707], ["O", 0.8219, 0.3882, 0.6045], ["Ba", 0.2201, 0.5044, 0.932], ["O", 0.7188, 0.8346, 0.9662], ["Ba", 0.703, 0.4554, 0.8561], ["Ba", 0.9998, 0.0751, 0.9474], ["O", 0.8185, 0.1682, 0.5644], ["Ba", 0.6739, 0.8374, 0.6395], ["Ba", 0.6101, 0.4726, 0.5991], ["Ba", 0.8501, 0.0633, 0.6987], ["Ba", 0.0583, 0.0438, 0.6477], ["Ba", 0.5197, 0.0094, 0.7362], ["O", 0.337, 0.0126, 0.7054], ["O", 0.5198, 0.6563, 0.8595], ["Ba", 0.2272, 0.5534, 0.7631], ["O", 0.7185, 0.399, 0.6746], ["O", 0.1487, 0.8723, 0.6636], ["Ba", 0.4406, 0.8374, 0.882], ["O", 0.4888, 0.498, 0.5628], ["O", 0.6, 0.4917, 0.899], ["Ti", 0.6835, 0.8664, 0.7757], ["O", 0.8601, 0.7013, 0.5652], ["O", 0.6207, 0.8209, 0.5619], ["O", 0.2094, 0.5173, 0.6687], ["O", 0.7808, 0.7836, 0.6783], ["Ba", 0.0574, 0.2129, 0.593], ["O", 0.7501, 0.7648, 0.791], ["Ba", 0.5808, 0.9149, 0.9429], ["Ba", 0.9383, 0.7986, 0.7523], ["Ti", 0.245, 0.474, 0.701], ["Ba", 0.2824, 0.1454, 0.7988], ["Ba", 0.339, 0.4579, 0.8261], ["O", 0.5011, 0.22, 0.6267], ["Ba", 0.729, 0.3082, 0.7766], ["O", 0.1907, 0.3205, 0.9642], ["O", 0.811, 0.036, 0.8663], ["O", 0.618, 0.0794, 0.9018], ["Ti", 0.789, 0.1593, 0.8854], ["Ti", 0.8106, 0.3326, 0.5734], ["O", 0.4971, 0.749, 0.7714], ["Ba", 0.178, 0.7919, 0.9532], ["O", 0.9983, 0.0004, 0.5619], ["O", 0.0906, 0.0401, 0.6997], ["O", 0.7651, 0.8998, 0.7444], ["O", 0.3255, 0.6447, 0.7149], ["Ba", 0.3449, 0.7979, 0.675], ["O", 0.8168, 0.1498, 0.9649], ["O", 0.5817, 0.9087, 0.6904], ["Ba", 0.0169, 0.7756, 0.897], ["O", 0.3822, 0.4298, 0.7012], ["O", 0.9333, 0.2249, 0.9085], ["Ti", 0.2603, 0.4711, 0.6377]]}, "structure_after_r2scan": {"lattice_angstrom": [[9.567, 5.524, 0.0], [-9.567, 5.524, 0.0], [0.0, 0.0, 53.206]], "sites_fractional": [["Ga", 0.9959, 0.496, 0.5261], ["Ga", 0.1694, 0.8284, 0.531], ["Ga", 0.9989, 0.9971, 0.5284], ["Ga", 0.1686, 0.34, 0.5284], ["Ga", 0.331, 0.6678, 0.5194], ["Ga", 0.3315, 0.1675, 0.5208], ["Ga", 0.5022, 0.5017, 0.5298], ["Ga", 0.6627, 0.8287, 0.5276], ["Ga", 0.5052, 0.0037, 0.5283], ["Ga", 0.665, 0.3352, 0.5263], ["Ga", 0.8387, 0.6727, 0.5306], ["Ga", 0.8323, 0.1641, 0.5278], ["N", 0.1614, 0.6626, 0.5143], ["N", 0.3348, 0.9999, 0.5163], ["N", 0.1649, 0.1694, 0.5154], ["N", 0.338, 0.5031, 0.5145], ["N", 0.4992, 0.8359, 0.5144], ["N", 0.4991, 0.3351, 0.5148], ["N", 0.6697, 0.6667, 0.5162], ["N", 0.8297, 0.9974, 0.5158], ["N", 0.6692, 0.1696, 0.5149], ["N", 0.8317, 0.5042, 0.5154], ["N", 0.0072, 0.8343, 0.5162], ["N", 0.9972, 0.3295, 0.515], ["Ga", 0.1635, 0.6663, 0.4777], ["Ga", 0.3332, 0.9975, 0.4788], ["Ga", 0.1639, 0.1667, 0.4784], ["Ga", 0.3343, 0.4982, 0.4781], ["Ga", 0.5025, 0.8358, 0.4778], ["Ga", 0.5018, 0.3356, 0.478], ["Ga", 0.668, 0.6667, 0.4796], ["Ga", 0.8329, 1.0, 0.4791], ["Ga", 0.6678, 0.1674, 0.4787], ["Ga", 0.833, 0.5019, 0.479], ["Ga", 0.0005, 0.8327, 0.4798], ["Ga", 0.9991, 0.3323, 0.4788], ["N", 0.0, 0.5, 0.4665], ["N", 0.1667, 0.8333, 0.4665], ["N", 0.0, 0.0, 0.4665], ["N", 0.1667, 0.3333, 0.4665], ["N", 0.3333, 0.6667, 0.4665], ["N", 0.3333, 0.1667, 0.4665], ["N", 0.5, 0.5, 0.4665], ["N", 0.6667, 0.8333, 0.4665], ["N", 0.5, 0.0, 0.4665], ["N", 0.6667, 0.3333, 0.4665], ["N", 0.8333, 0.6667, 0.4665], ["N", 0.8333, 0.1667, 0.4665], ["Ga", 0.0, 0.5, 0.4297], ["Ga", 0.1667, 0.8333, 0.4297], ["Ga", 0.0, 0.0, 0.4297], ["Ga", 0.1667, 0.3333, 0.4297], ["Ga", 0.3333, 0.6667, 0.4297], ["Ga", 0.3333, 0.1667, 0.4297], ["Ga", 0.5, 0.5, 0.4297], ["Ga", 0.6667, 0.8333, 0.4297], ["Ga", 0.5, 0.0, 0.4297], ["Ga", 0.6667, 0.3333, 0.4297], ["Ga", 0.8333, 0.6667, 0.4297], ["Ga", 0.8333, 0.1667, 0.4297], ["N", 0.1667, 0.6667, 0.4177], ["N", 0.3333, 1.0, 0.4177], ["N", 0.1667, 0.1667, 0.4177], ["N", 0.3333, 0.5, 0.4177], ["N", 0.5, 0.8333, 0.4177], ["N", 0.5, 0.3333, 0.4177], ["N", 0.6667, 0.6667, 0.4177], ["N", 0.8333, 1.0, 0.4177], ["N", 0.6667, 0.1667, 0.4177], ["N", 0.8333, 0.5, 0.4177], ["N", 0.0, 0.8333, 0.4177], ["N", 1.0, 0.3333, 0.4177], ["Ga", 0.1667, 0.6667, 0.3809], ["Ga", 0.3333, 1.0, 0.3809], ["Ga", 0.1667, 0.1667, 0.3809], ["Ga", 0.3333, 0.5, 0.3809], ["Ga", 0.5, 0.8333, 0.3809], ["Ga", 0.5, 0.3333, 0.3809], ["Ga", 0.6667, 0.6667, 0.3809], ["Ga", 0.8333, 1.0, 0.3809], ["Ga", 0.6667, 0.1667, 0.3809], ["Ga", 0.8333, 0.5, 0.3809], ["Ga", 0.0, 0.8333, 0.3809], ["Ga", 1.0, 0.3333, 0.3809], ["N", 0.0, 0.5, 0.3689], ["N", 0.1667, 0.8333, 0.3689], ["N", 0.0, 0.0, 0.3689], ["N", 0.1667, 0.3333, 0.3689], ["N", 0.3333, 0.6667, 0.3689], ["N", 0.3333, 0.1667, 0.3689], ["N", 0.5, 0.5, 0.3689], ["N", 0.6667, 0.8333, 0.3689], ["N", 0.5, 0.0, 0.3689], ["N", 0.6667, 0.3333, 0.3689], ["N", 0.8333, 0.6667, 0.3689], ["N", 0.8333, 0.1667, 0.3689], ["Ga", 0.0, 0.5, 0.3321], ["Ga", 0.1667, 0.8333, 0.3321], ["Ga", 0.0, 0.0, 0.3321], ["Ga", 0.1667, 0.3333, 0.3321], ["Ga", 0.3333, 0.6667, 0.3321], ["Ga", 0.3333, 0.1667, 0.3321], ["Ga", 0.5, 0.5, 0.3321], ["Ga", 0.6667, 0.8333, 0.3321], ["Ga", 0.5, 0.0, 0.3321], ["Ga", 0.6667, 0.3333, 0.3321], ["Ga", 0.8333, 0.6667, 0.3321], ["Ga", 0.8333, 0.1667, 0.3321], ["N", 0.1667, 0.6667, 0.3201], ["N", 0.3333, 1.0, 0.3201], ["N", 0.1667, 0.1667, 0.3201], ["N", 0.3333, 0.5, 0.3201], ["N", 0.5, 0.8333, 0.3201], ["N", 0.5, 0.3333, 0.3201], ["N", 0.6667, 0.6667, 0.3201], ["N", 0.8333, 1.0, 0.3201], ["N", 0.6667, 0.1667, 0.3201], ["N", 0.8333, 0.5, 0.3201], ["N", 0.0, 0.8333, 0.3201], ["N", 1.0, 0.3333, 0.3201], ["H", 0.3333, 1.0, 0.3009], ["H", 0.1667, 0.1667, 0.3009], ["H", 0.3333, 0.5, 0.3009], ["H", 0.5, 0.8333, 0.3009], ["H", 0.6667, 0.6667, 0.3009], ["H", 0.6667, 0.1667, 0.3009], ["H", 0.8333, 0.5, 0.3009], ["H", 0.0, 0.8333, 0.3009], ["H", 1.0, 0.3333, 0.3009], ["Ga", 0.0, 0.4973, 0.9965], ["Ga", 0.1666, 0.8454, 0.006], ["Ga", 0.0178, 0.0007, 0.0037], ["Ga", 0.1674, 0.3291, 0.9971], ["Ga", 0.3374, 0.6739, 0.9974], ["Ga", 0.3114, 0.1491, 0.0033], ["Ga", 0.4945, 0.4958, 0.007], ["Ga", 0.6756, 0.8349, 0.9981], ["Ga", 0.4943, 0.0059, 0.9981], ["Ga", 0.6588, 0.3335, 0.997], ["Ga", 0.8442, 0.6669, 0.998], ["Ga", 0.83, 0.1647, 0.9982], ["N", 0.1666, 0.6719, 0.0104], ["N", 0.3366, 0.0015, 0.0154], ["N", 0.1653, 0.175, 0.0154], ["N", 0.3298, 0.5029, 0.0113], ["N", 0.5073, 0.8402, 0.0102], ["N", 0.4878, 0.3234, 0.0117], ["N", 0.6687, 0.6617, 0.011], ["N", 0.8428, 0.001, 0.011], ["N", 0.664, 0.1694, 0.0108], ["N", 0.8319, 0.4955, 0.0106], ["N", 0.9938, 0.8271, 0.0152], ["N", 0.0016, 0.3328, 0.0103], ["Ga", 0.166, 0.6649, 0.048], ["Ga", 0.3355, 0.0005, 0.0509], ["Ga", 0.1665, 0.1689, 0.0505], ["Ga", 0.3297, 0.4999, 0.0487], ["Ga", 0.5012, 0.8351, 0.0473], ["Ga", 0.4996, 0.3302, 0.0491], ["Ga", 0.6697, 0.6687, 0.0486], ["Ga", 0.8344, 0.0011, 0.048], ["Ga", 0.6663, 0.1672, 0.0475], ["Ga", 0.8336, 0.4991, 0.0473], ["Ga", 0.9978, 0.8319, 0.0508], ["Ga", 0.9999, 0.3328, 0.0472], ["N", 0.0, 0.5, 0.0608], ["N", 0.1667, 0.8333, 0.0608], ["N", 0.0, 0.0, 0.0608], ["N", 0.1667, 0.3333, 0.0608], ["N", 0.3333, 0.6667, 0.0608], ["N", 0.3333, 0.1667, 0.0608], ["N", 0.5, 0.5, 0.0608], ["N", 0.6667, 0.8333, 0.0608], ["N", 0.5, 0.0, 0.0608], ["N", 0.6667, 0.3333, 0.0608], ["N", 0.8333, 0.6667, 0.0608], ["N", 0.8333, 0.1667, 0.0608], ["Ga", 0.0, 0.5, 0.0976], ["Ga", 0.1667, 0.8333, 0.0976], ["Ga", 0.0, 0.0, 0.0976], ["Ga", 0.1667, 0.3333, 0.0976], ["Ga", 0.3333, 0.6667, 0.0976], ["Ga", 0.3333, 0.1667, 0.0976], ["Ga", 0.5, 0.5, 0.0976], ["Ga", 0.6667, 0.8333, 0.0976], ["Ga", 0.5, 0.0, 0.0976], ["Ga", 0.6667, 0.3333, 0.0976], ["Ga", 0.8333, 0.6667, 0.0976], ["Ga", 0.8333, 0.1667, 0.0976], ["N", 0.1667, 0.6667, 0.1097], ["N", 0.3333, 1.0, 0.1097], ["N", 0.1667, 0.1667, 0.1097], ["N", 0.3333, 0.5, 0.1097], ["N", 0.5, 0.8333, 0.1097], ["N", 0.5, 0.3333, 0.1097], ["N", 0.6667, 0.6667, 0.1097], ["N", 0.8333, 1.0, 0.1097], ["N", 0.6667, 0.1667, 0.1097], ["N", 0.8333, 0.5, 0.1097], ["N", 0.0, 0.8333, 0.1097], ["N", 1.0, 0.3333, 0.1097], ["Ga", 0.1667, 0.6667, 0.1464], ["Ga", 0.3333, 1.0, 0.1464], ["Ga", 0.1667, 0.1667, 0.1464], ["Ga", 0.3333, 0.5, 0.1464], ["Ga", 0.5, 0.8333, 0.1464], ["Ga", 0.5, 0.3333, 0.1464], ["Ga", 0.6667, 0.6667, 0.1464], ["Ga", 0.8333, 1.0, 0.1464], ["Ga", 0.6667, 0.1667, 0.1464], ["Ga", 0.8333, 0.5, 0.1464], ["Ga", 0.0, 0.8333, 0.1464], ["Ga", 1.0, 0.3333, 0.1464], ["N", 0.0, 0.5, 0.1585], ["N", 0.1667, 0.8333, 0.1585], ["N", 0.0, 0.0, 0.1585], ["N", 0.1667, 0.3333, 0.1585], ["N", 0.3333, 0.6667, 0.1585], ["N", 0.3333, 0.1667, 0.1585], ["N", 0.5, 0.5, 0.1585], ["N", 0.6667, 0.8333, 0.1585], ["N", 0.5, 0.0, 0.1585], ["N", 0.6667, 0.3333, 0.1585], ["N", 0.8333, 0.6667, 0.1585], ["N", 0.8333, 0.1667, 0.1585], ["Ga", 0.0, 0.5, 0.1953], ["Ga", 0.1667, 0.8333, 0.1953], ["Ga", 0.0, 0.0, 0.1953], ["Ga", 0.1667, 0.3333, 0.1953], ["Ga", 0.3333, 0.6667, 0.1953], ["Ga", 0.3333, 0.1667, 0.1953], ["Ga", 0.5, 0.5, 0.1953], ["Ga", 0.6667, 0.8333, 0.1953], ["Ga", 0.5, 0.0, 0.1953], ["Ga", 0.6667, 0.3333, 0.1953], ["Ga", 0.8333, 0.6667, 0.1953], ["Ga", 0.8333, 0.1667, 0.1953], ["N", 0.1667, 0.6667, 0.2073], ["N", 0.3333, 1.0, 0.2073], ["N", 0.1667, 0.1667, 0.2073], ["N", 0.3333, 0.5, 0.2073], ["N", 0.5, 0.8333, 0.2073], ["N", 0.5, 0.3333, 0.2073], ["N", 0.6667, 0.6667, 0.2073], ["N", 0.8333, 1.0, 0.2073], ["N", 0.6667, 0.1667, 0.2073], ["N", 0.8333, 0.5, 0.2073], ["N", 0.0, 0.8333, 0.2073], ["N", 1.0, 0.3333, 0.2073], ["H", 0.3333, 1.0, 0.2265], ["H", 0.1667, 0.1667, 0.2265], ["H", 0.3333, 0.5, 0.2265], ["H", 0.5, 0.8333, 0.2265], ["H", 0.6667, 0.6667, 0.2265], ["H", 0.6667, 0.1667, 0.2265], ["H", 0.8333, 0.5, 0.2265], ["H", 0.0, 0.8333, 0.2265], ["H", 1.0, 0.3333, 0.2265], ["O", 0.1013, 0.3257, 0.7213], ["Ba", 0.3719, 0.0267, 0.5948], ["Ba", 0.8076, 0.3202, 0.9376], ["Ba", 0.342, 0.1631, 0.9416], ["Ba", 0.8781, 0.4093, 0.7151], ["Ba", 0.7592, 0.7892, 0.8374], ["O", 0.6603, 0.331, 0.5611], ["Ba", 0.7288, 0.209, 0.643], ["O", 0.626, 0.3548, 0.964], ["O", 0.8037, 0.4857, 0.7529], ["O", 0.8154, 0.7169, 0.6152], ["Ba", 0.0425, 0.6561, 0.597], ["Ba", 0.5808, 0.4536, 0.7742], ["O", 0.894, 0.6835, 0.8531], ["O", 0.7649, 0.0, 0.7944], ["O", 0.5385, 0.0141, 0.5616], ["O", 0.166, 0.1969, 0.8351], ["O", 0.3364, 0.38, 0.8968], ["O", 0.1804, 0.379, 0.5608], ["O", 0.8121, 0.2568, 0.8639], ["Ba", 0.87, 0.6328, 0.6629], ["O", 0.2292, 0.2765, 0.6338], ["O", 0.4777, 0.1636, 0.7639], ["O", 0.443, 0.5693, 0.6271], ["O", 0.0144, 0.4958, 0.9624], ["O", 0.8126, 0.9576, 0.598], ["O", 0.555, 0.9331, 0.6072], ["O", 0.1969, 0.6998, 0.9063], ["O", 0.0122, 0.3497, 0.7878], ["O", 0.0721, 0.9224, 0.6023], ["Ba", 0.2989, 0.1792, 0.7344], ["O", 0.2129, 0.8023, 0.5624], ["O", 0.8924, 0.7005, 0.9649], ["Ba", 0.1218, 0.1503, 0.8806], ["O", 0.3391, 0.6799, 0.9636], ["O", 0.966, 0.4766, 0.5602], ["Ba", 0.5903, 0.6809, 0.7116], ["O", 0.1268, 0.9867, 0.9163], ["O", 0.8588, 0.0823, 0.6537], ["O", 0.3158, 0.3558, 0.7748], ["Ti", 0.6638, 0.9698, 0.5804], ["Ti", 0.9012, 0.8503, 0.5883], ["O", 0.5377, 0.3632, 0.8199], ["Ba", 0.366, 0.6117, 0.581], ["Ba", 0.9862, 0.1456, 0.7602], ["Ba", 0.6538, 0.5924, 0.9462], ["O", 0.433, 0.0095, 0.966], ["O", 0.7698, 0.1684, 0.7359], ["Ba", 0.4493, 0.2547, 0.6686], ["O", 0.4881, 0.6608, 0.9128], ["Ti", 0.1455, 0.8947, 0.6948], ["O", 0.034, 0.7248, 0.7095], ["Ti", 0.4991, 0.5416, 0.8907], ["O", 0.1199, 0.0067, 0.766], ["O", 0.1654, 0.4873, 0.6142], ["Ba", 0.9404, 0.1993, 0.8255], ["O", 0.1625, 0.0098, 0.9791], ["O", 0.8269, 0.383, 0.6051], ["Ba", 0.2152, 0.483, 0.9314], ["O", 0.7036, 0.8273, 0.9648], ["Ba", 0.712, 0.4238, 0.8539], ["Ba", 0.9537, 0.0376, 0.9456], ["O", 0.8181, 0.1661, 0.5644], ["Ba", 0.6682, 0.8243, 0.6405], ["Ba", 0.6076, 0.4646, 0.6007], ["Ba", 0.8464, 0.0343, 0.6995], ["Ba", 0.0476, 0.0232, 0.6467], ["Ba", 0.5126, 0.9778, 0.7356], ["O", 0.3305, 0.9835, 0.704], ["O", 0.5015, 0.6207, 0.8602], ["Ba", 0.2348, 0.5237, 0.7633], ["O", 0.7142, 0.3712, 0.6758], ["O", 0.1431, 0.8516, 0.6616], ["Ba", 0.4104, 0.7895, 0.8796], ["O", 0.4901, 0.4903, 0.563], ["O", 0.6564, 0.5301, 0.8982], ["Ti", 0.6755, 0.8383, 0.7755], ["O", 0.8604, 0.6988, 0.5648], ["O", 0.6209, 0.8153, 0.5613], ["O", 0.2138, 0.4886, 0.669], ["O", 0.7741, 0.7661, 0.6784], ["Ba", 0.0524, 0.2096, 0.593], ["O", 0.7028, 0.7087, 0.7917], ["Ba", 0.5527, 0.8973, 0.9421], ["Ba", 0.9397, 0.762, 0.7529], ["Ti", 0.245, 0.4408, 0.7012], ["Ba", 0.2975, 0.1109, 0.7994], ["Ba", 0.3552, 0.4304, 0.8237], ["O", 0.5057, 0.2144, 0.6257], ["Ba", 0.744, 0.2624, 0.7771], ["O", 0.1961, 0.2935, 0.9646], ["O", 0.844, 0.0133, 0.8662], ["O", 0.6132, 0.0182, 0.8974], ["Ti", 0.7918, 0.1178, 0.8845], ["Ti", 0.8124, 0.3312, 0.5738], ["O", 0.4924, 0.7694, 0.768], ["Ba", 0.1557, 0.7699, 0.9496], ["O", 0.9934, 0.0008, 0.5616], ["O", 0.095, 0.0263, 0.6976], ["O", 0.7707, 0.8663, 0.7457], ["O", 0.3165, 0.6093, 0.7157], ["Ba", 0.3312, 0.7663, 0.6766], ["O", 0.8031, 0.1402, 0.9646], ["O", 0.5705, 0.8776, 0.6909], ["Ba", 0.9847, 0.7342, 0.8936], ["O", 0.3873, 0.404, 0.7015], ["O", 0.9263, 0.1914, 0.9097], ["Ti", 0.2635, 0.4527, 0.6371]]}, "definitions": "The barrier for holes is the channel's valence edge less the insulator's, and that for electrons is the insulator's conduction edge less the channel's. By our own rule, the glass's valence edge passes over one filled level for every 20 anions, which in oxides usually puts it 0.2 to 0.7 eV under the highest, and with nitrogen can put it further. Its conduction edge passes over up to as many empty levels that are spread over fewer than ten atoms.", "run_times": ["r²SCAN and HSE06 on the channel's crystal (4 atoms): 11 s on 16 vCPUs (Intel Xeon).", "melt, quench and vibrations of the glass with PET-MAD, 6 runs (88 atoms): 567 to 1,671 s each on 4 vCPUs (AMD EPYC, Intel Xeon).", "r²SCAN relaxation of the glass in the DFT code, 6 runs (88 atoms): 471 to 1,022 s each on 16 vCPUs (Intel Xeon).", "levels of the glass in the DFT code, once with HSE06 and twice with dielectric-dependent PBE0, 6 runs (88 atoms): 453 to 738 s each on 16 vCPUs (Intel Xeon).", "melt and quench of the insulator on the channel with PET-MAD, 10 runs (276 atoms): 852 to 2,366 s each on 16 vCPUs (AMD EPYC).", "r²SCAN relaxation of the stack in the DFT code, 10 runs (366 atoms): 873 to 1,919 s each on 16 vCPUs (Intel Xeon)."]}